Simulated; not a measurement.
{"material": "amorphous SiO₂/largely crystalline HfO₂ with an oxide layer of 75% Dy and 25% Al", "family": "dipole layers between amorphous silica and largely crystalline hafnia", "design": {"dopant": "Dy", "codopant": "Al", "share": 25}, "added_cations_1e14_per_cm2": {"Al": 1.81, "Dy": 5.44}, "method": "Learned potentials made this structure. NEP89 quenched the two films, and PET-MAD relaxed them, and then, with every mass set to 25 u, melted the middle of the stack at 5000 K, held it at 3200 K for 4.5 ps, cooled it to 1400 K in 9 ps and then to 100 K, and relaxed it. r²SCAN in our DFT code at 500 eV (PAW, Γ point, dipole correction) then relaxed it for up to 12 steps, towards 0.12 eV/Å. Atoms tagged 0 stayed where the potentials put them, and those tagged 2 moved as one body. The undoped stacks' and crystalline oxides' values were calculated beforehand in our DFT code, with the same PAW files. A threshold shift is the vacuum step of a blank, which is the same stack with a layer of HfO₂, less this stack's. The learned potential is poor for open 4f shells, so it melted Y in place of Dy, and only the DFT relaxation tells the two apart. There Dy is trivalent, with its 4f electrons held in the core, so their levels are left out of the gap.", "check_against_measurements": "This method missed its check: for six elements, differences between mean shifts were 0.32 V off, where 0.25 was allowed and predicting no change gives 0.44. That supports a large change's direction, and not its size. The other quantities are unchecked. Measured with Al alone, in other stacks: +40 mV for each 10¹⁴/cm² (Suarez-Segovia et al., IEEE Electron Device Letters), and +0.12 V for 0.56 nm of its oxide (Zheng et al., IEEE Transactions on Electron Devices, 2022). Measured with Dy alone, in other stacks: about −0.25 V from a 1 nm cap, of which an unknown share reached the interface (Van Elshocht et al., Journal of Vacuum Science and Technology B 27, 209, 2009).", "limits": "There is no silicon channel, gate metal or fixed charge, and the layer was put at the interface by hand. The potentials have no explicit long-range electrostatics. PET-MAD's energies favour large dipoles more than r²SCAN's do, so it probably exaggerates differences between layers. The slab's free faces can set its gap. The melt's height is fixed by an assumed volume for each oxide, which the added thickness mostly repeats.", "note": "This is one small glass. Its step scatters from glass to glass by 0.6 to 1.2 V, depending on the layer, so only the mean of many is a prediction. A state's shares are as our DFT code divides it among the atoms, and another division would give other shares.", "caution": "Some of these results are doubtful; see the notes after them.", "zero_of_the_shifts": "The blank only adds HfO₂ to HfO₂, which should shift nothing, yet its vacuum step lies 0.26 ± 0.05 V from that of the stack with no layer, for an unknown cause. So the zero of these shifts is unsure by about that much, and those from the blank were mostly more negative than the measured ones.", "threshold_shift_of_all_cells_V": {"mean": -0.287, "standard_error": 0.082, "cells": 128, "mean_from_the_stack_with_no_layer": -0.023}, "r2SCAN": {"vacuum_step_hafnia_less_silica_eV": -1.159, "slab_gap_eV": 4.462, "highest_filled_state_shares": {"O": 0.95, "Si": 0.0, "Hf": 0.03, "Dy": 0.02, "Al": 0.0}, "lowest_empty_state_shares": {"O": 0.39, "Si": 0.0, "Hf": 0.6, "Dy": 0.0, "Al": 0.0}, "threshold_shift_V": -0.071, "largest_force_left_eV_per_angstrom": 0.156, "dopants": {"Al": {"effective_coordination_number": 3.94, "oxygen_bond_angstrom": 1.755, "share_of_its_oxygens_on_Si": 0.62, "share_of_its_oxygens_on_Hf": 0.25}, "Dy": {"effective_coordination_number": 5.27, "oxygen_bond_angstrom": 2.274, "share_of_its_oxygens_on_Si": 0.23, "share_of_its_oxygens_on_Hf": 0.68}}, "Si_O_Si_bridges": 44, "oxygens_on_one_Si": 8, "O_O_bonds": 0}, "structure_from_the_learned_potentials": {"cell_angstrom": [10.5, 10.5, 29.0], "elements": "O Si O O Si Si O O O O O Si O Si O Si O O Si O O O O Si Si O Si O Si O Si O O O Si Si O O Si O O O Si O Si O Si Si Si O O O Si Si O O O Si O O O O O O O Si O O O O O O O O O Hf Hf O O O O O O O O Hf O O O O O O O Hf O O O O O O Hf Hf O O O O Hf O Hf Hf O O O Hf Hf O O O O Hf O O O Hf O Hf O O O Hf Hf Hf O Hf O Hf O Hf Hf Hf Hf O O Hf O O Dy O O O O Dy O O Al Dy O O Dy Dy Al Dy O O", "tags": "10000011001001100010110110111100101010111001000100110000111000100000101021221112222212211222121221111221111112211112122111212222222222111122111111111111111111111111", "positions_angstrom": [[8.309, 9.455, 9.635], [5.124, 1.172, 6.204], [5.323, 3.706, 8.542], [8.865, 1.651, 5.907], [7.66, 2.62, 6.426], [10.136, 1.412, 6.877], [7.748, 1.415, 12.417], [3.824, 0.334, 10.363], [8.237, 4.099, 6.174], [4.528, 6.225, 8.548], [0.909, 0.912, 15.228], [8.641, 9.618, 8.034], [7.549, 8.554, 5.183], [3.634, 0.823, 11.875], [2.382, 10.372, 12.55], [0.167, 6.698, 8.568], [8.772, 8.165, 7.332], [3.753, 8.69, 9.009], [2.875, 9.99, 9.362], [9.89, 0.076, 7.756], [10.196, 6.255, 12.506], [5.114, 0.874, 12.56], [0.75, 8.021, 7.772], [0.257, 6.556, 14.138], [0.916, 10.112, 11.676], [2.434, 0.303, 8.068], [7.283, 8.64, 10.694], [8.248, 7.414, 11.24], [2.366, 3.417, 10.89], [3.31, 4.279, 9.924], [5.025, 7.752, 8.593], [9.002, 6.321, 5.364], [6.134, 2.044, 10.372], [10.246, 2.674, 7.906], [9.248, 1.86, 11.906], [6.013, 2.256, 8.739], [10.48, 0.814, 12.206], [3.163, 4.462, 7.145], [10.298, 2.927, 9.504], [4.273, 5.642, 15.363], [6.785, 9.333, 12.033], [3.552, 1.296, 5.824], [1.809, 5.321, 6.843], [4.352, 9.703, 14.844], [9.44, 5.14, 6.392], [1.423, 5.681, 8.396], [2.34, 0.419, 6.458], [9.816, 7.495, 11.432], [8.935, 7.883, 5.724], [7.305, 10.165, 7.31], [3.128, 2.352, 11.881], [9.248, 1.942, 10.281], [4.047, 4.688, 8.537], [1.264, 8.144, 6.223], [5.156, 1.198, 7.842], [0.493, 4.634, 6.122], [6.144, 7.982, 9.733], [6.243, 2.048, 12.026], [9.99, 4.396, 10.096], [9.471, 5.82, 7.87], [0.996, 1.225, 6.052], [10.416, 8.448, 5.319], [2.356, 7.387, 16.314], [2.024, 6.709, 5.976], [6.22, 2.295, 5.714], [6.49, 9.203, 6.261], [7.465, 2.416, 8.03], [5.609, 8.139, 7.117], [0.053, 7.116, 10.083], [2.268, 9.375, 5.936], [1.326, 2.54, 9.985], [5.518, 10.246, 5.527], [4.404, 5.043, 23.767], [5.704, 9.739, 17.711], [6.888, 10.292, 22.0], [8.363, 3.292, 23.387], [9.517, 6.977, 19.522], [5.703, 8.534, 20.222], [2.587, 3.618, 19.419], [1.638, 3.289, 22.001], [4.406, 8.541, 23.764], [6.885, 3.293, 22.004], [9.61, 3.3, 21.799], [4.406, 1.542, 23.764], [3.967, 1.281, 18.374], [5.773, 5.043, 22.294], [4.363, 10.294, 21.807], [8.303, 9.978, 16.168], [9.798, 3.122, 15.543], [1.638, 6.788, 22.003], [1.964, 1.537, 23.814], [9.658, 1.544, 23.753], [9.526, 6.131, 15.064], [0.524, 5.039, 22.286], [0.364, 9.993, 17.92], [7.218, 8.543, 23.815], [1.963, 5.036, 23.816], [0.279, 1.564, 20.235], [2.705, 6.492, 18.866], [7.25, 4.453, 16.339], [1.762, 8.434, 18.12], [0.528, 8.538, 22.284], [4.359, 6.794, 21.809], [2.893, 9.718, 16.901], [6.008, 1.335, 15.503], [1.845, 4.446, 16.598], [4.319, 0.761, 16.412], [0.317, 6.801, 18.054], [9.177, 4.774, 16.423], [0.528, 1.538, 22.283], [7.218, 1.541, 23.814], [3.276, 8.885, 19.42], [8.817, 1.374, 18.672], [9.838, 10.338, 19.611], [4.435, 3.063, 19.466], [1.964, 8.54, 23.815], [0.693, 8.06, 14.258], [6.887, 6.792, 22.005], [1.64, 10.289, 21.998], [1.463, 4.918, 18.536], [8.194, 6.513, 17.894], [5.302, 5.106, 20.015], [9.656, 5.044, 23.76], [9.414, 3.116, 19.677], [9.658, 8.54, 23.755], [8.364, 6.79, 23.388], [4.358, 3.297, 21.809], [9.611, 6.793, 21.799], [7.216, 5.042, 23.817], [3.109, 3.288, 23.393], [8.364, 10.29, 23.385], [5.775, 1.541, 22.293], [9.614, 10.292, 21.799], [3.11, 10.288, 23.391], [0.399, 8.482, 20.091], [6.546, 5.13, 18.202], [3.478, 2.3, 15.409], [4.401, 7.02, 19.733], [3.11, 6.788, 23.393], [5.776, 8.542, 22.292], [4.81, 10.261, 19.528], [7.834, 4.272, 19.432], [0.093, 5.093, 20.149], [7.412, 8.652, 17.289], [8.477, 8.797, 19.136], [5.618, 1.517, 20.227], [5.424, 3.566, 15.147], [6.591, 8.136, 15.509], [1.612, 4.334, 11.958], [9.682, 3.245, 12.623], [5.19, 3.705, 17.735], [9.676, 1.058, 16.561], [1.46, 5.482, 14.301], [10.192, 3.846, 17.996], [10.413, 4.578, 11.77], [2.004, 9.594, 14.876], [10.479, 8.839, 11.985], [5.961, 3.299, 12.968], [4.582, 7.788, 16.142], [6.486, 9.994, 14.167], [2.56, 5.748, 15.666], [1.395, 2.987, 14.792], [1.468, 9.84, 10.19], [5.514, 6.931, 18.003]]}, "structure_after_r2SCAN": {"cell_angstrom": [10.5, 10.5, 29.0], "elements": "O Si O O Si Si O O O O O Si O Si O Si O O Si O O O O Si Si O Si O Si O Si O O O Si Si O O Si O O O Si O Si O Si Si Si O O O Si Si O O O Si O O O O O O O Si O O O O O O O O O Hf Hf O O O O O O O O Hf O O O O O O O Hf O O O O O O Hf Hf O O O O Hf O Hf Hf O O O Hf Hf O O O O Hf O O O Hf O Hf O O O Hf Hf Hf O Hf O Hf O Hf Hf Hf Hf O O Hf O O Dy O O O O Dy O O Al Dy O O Dy Dy Al Dy O O", "tags": "10000011001001100010110110111100101010111001000100110000111000100000101021221112222212211222121221111221111112211112122111212222222222111122111111111111111111111111", "positions_angstrom": [[8.338, 9.398, 9.618], [5.124, 1.172, 6.204], [5.323, 3.706, 8.542], [8.865, 1.651, 5.907], [7.66, 2.62, 6.426], [10.136, 1.412, 6.877], [7.855, 1.231, 12.341], [3.852, 0.404, 10.269], [8.237, 4.099, 6.174], [4.528, 6.225, 8.548], [1.7, 0.86, 15.051], [8.641, 9.618, 8.034], [7.549, 8.554, 5.183], [3.742, 0.81, 11.804], [2.527, 10.346, 12.482], [0.167, 6.698, 8.568], [8.772, 8.165, 7.332], [3.753, 8.69, 9.009], [2.877, 9.991, 9.358], [9.89, 0.076, 7.756], [10.423, 6.303, 12.404], [5.21, 0.838, 12.466], [0.75, 8.021, 7.772], [0.903, 6.688, 13.817], [0.965, 10.105, 11.737], [2.434, 0.303, 8.068], [7.339, 8.545, 10.644], [8.296, 7.295, 11.178], [2.389, 3.363, 10.891], [3.306, 4.298, 9.956], [5.025, 7.752, 8.593], [9.002, 6.321, 5.364], [6.215, 1.977, 10.325], [10.246, 2.674, 7.906], [9.312, 1.841, 11.878], [6.013, 2.256, 8.739], [10.635, 0.91, 12.271], [3.163, 4.462, 7.145], [10.383, 2.89, 9.494], [4.912, 5.627, 15.143], [6.886, 9.258, 11.969], [3.552, 1.296, 5.824], [1.809, 5.321, 6.843], [4.984, 9.641, 14.674], [9.44, 5.14, 6.392], [1.423, 5.681, 8.396], [2.34, 0.419, 6.458], [9.853, 7.52, 11.396], [8.935, 7.883, 5.724], [7.305, 10.165, 7.31], [3.207, 2.343, 11.914], [9.368, 1.865, 10.256], [4.047, 4.688, 8.537], [1.264, 8.144, 6.223], [5.156, 1.198, 7.842], [0.493, 4.634, 6.122], [6.159, 7.931, 9.717], [6.369, 1.942, 11.959], [10.108, 4.367, 10.074], [9.471, 5.82, 7.87], [0.996, 1.225, 6.052], [10.416, 8.448, 5.319], [2.946, 7.446, 15.872], [2.024, 6.709, 5.976], [6.22, 2.295, 5.714], [6.49, 9.203, 6.261], [7.465, 2.416, 8.03], [5.609, 8.139, 7.117], [0.11, 7.188, 10.053], [2.268, 9.375, 5.936], [1.423, 2.481, 9.924], [5.518, 10.246, 5.527], [5.202, 4.934, 23.406], [6.426, 9.641, 17.417], [7.686, 10.182, 21.639], [9.161, 3.183, 23.026], [10.293, 6.868, 19.196], [6.479, 8.43, 19.868], [3.387, 3.609, 18.992], [2.436, 3.18, 21.64], [5.204, 8.432, 23.403], [7.684, 3.184, 21.643], [10.409, 3.191, 21.438], [5.204, 1.432, 23.403], [4.656, 1.207, 18.127], [6.572, 4.934, 21.933], [5.162, 10.185, 21.446], [8.958, 9.884, 15.861], [10.516, 2.994, 15.128], [2.437, 6.679, 21.642], [2.762, 1.428, 23.453], [10.456, 1.435, 23.392], [10.417, 6.115, 14.941], [1.323, 4.93, 21.925], [1.06, 9.868, 17.54], [8.016, 8.434, 23.454], [2.761, 4.927, 23.455], [1.078, 1.437, 19.869], [3.599, 6.409, 18.277], [8.025, 4.377, 16.017], [2.504, 8.352, 17.873], [1.326, 8.429, 21.923], [5.158, 6.685, 21.448], [3.646, 9.627, 16.764], [6.642, 1.3, 15.278], [2.373, 4.52, 16.064], [4.96, 0.733, 16.153], [1.11, 6.713, 17.756], [9.98, 4.609, 16.087], [1.327, 1.429, 21.922], [8.017, 1.432, 23.453], [4.022, 8.72, 19.209], [9.584, 1.28, 18.334], [10.581, 10.234, 19.25], [5.21, 2.97, 19.147], [2.762, 8.431, 23.454], [1.164, 8.24, 13.837], [7.686, 6.682, 21.644], [2.439, 10.18, 21.637], [2.24, 4.87, 18.093], [8.995, 6.378, 17.624], [6.108, 5.001, 19.682], [10.455, 4.935, 23.399], [10.243, 3.006, 19.332], [10.457, 8.431, 23.394], [9.162, 6.681, 23.027], [5.157, 3.188, 21.448], [10.409, 6.684, 21.438], [8.015, 4.932, 23.456], [3.907, 3.179, 23.032], [9.163, 10.181, 23.024], [6.574, 1.432, 21.932], [10.412, 10.183, 21.438], [3.909, 10.179, 23.03], [1.189, 8.401, 19.742], [7.362, 5.016, 17.89], [4.142, 2.319, 15.224], [5.188, 6.914, 19.388], [3.908, 6.679, 23.032], [6.575, 8.433, 21.931], [5.526, 10.157, 19.217], [8.635, 4.106, 19.085], [0.915, 4.982, 19.764], [8.111, 8.524, 17.012], [9.243, 8.683, 18.818], [6.409, 1.399, 19.871], [6.061, 3.573, 14.989], [7.248, 8.022, 15.254], [1.528, 4.07, 12.051], [9.438, 3.307, 12.513], [5.977, 3.603, 17.421], [10.37, 0.959, 16.225], [2.253, 5.829, 13.725], [11.006, 3.695, 17.628], [10.38, 4.557, 11.778], [2.668, 9.469, 14.721], [10.298, 8.973, 11.91], [6.208, 3.258, 12.815], [5.248, 7.716, 15.967], [7.106, 9.921, 14.041], [3.184, 5.82, 15.2], [2.137, 2.868, 14.408], [1.509, 9.81, 10.24], [6.376, 6.857, 17.708]]}, "notes_on_the_results": {"known_limit": "Where our DFT code holds a lanthanide's 4f shell in the core, it uses pslibrary's PAW files with an added f projector. That projector was set by agreement with VASP, so a repeat in VASP isn't wholly independent. "}, "run_times": ["melt and quench of 2 cells with the learned potential PET-MAD, 64 runs (164 atoms): 2,226 to 5,604 s each on 4 vCPUs (AMD EPYC, Intel Xeon).", "r²SCAN relaxation in our DFT code, 128 runs (164 atoms): 126 to 999 s each on 16 vCPUs (AMD EPYC, Intel Xeon).", "HSE06 single point in our DFT code, 4 runs (164 atoms): 630 to 1,630 s each on 16 vCPUs (AMD EPYC, Intel Xeon)."]}